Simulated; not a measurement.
{"formula": "DyBr3", "space_group": "C2/m", "property": "effective masses", "method": {"name": "r²SCAN+rVV10 without spin–orbit coupling or phonons, as the bare bands' conductivity masses, averaged over each edge's carriers at 300 K", "program": "Our DFT code and BoltzTraP2 26.3.1", "known_error": "We have no test with 4f electrons in the core, and in our tests against HSE06 with spin–orbit coupling, r²SCAN's mean masses were 8% off for the electrons of 12 semiconductors and 13% off for the holes of nine, which were mostly too light."}, "notes": ["The layers lie in the ab plane.", "A carrier's mass is the harmonic mean over directions.", "The distance to the next band is the least at one k-point, among the states within 0.1 eV of the edge.", "Real 4f levels, which are left out, can lie within the gap, and then take the place of a band edge.", "Coordinates of k are in the reciprocal axes of the conventional cell.", "The remaining notes are on the crystal's structure and ground state.", "Dy is calculated as trivalent, with its 4f electrons held in the core, so their moment and levels are left out. Its PAW file is pslibrary's, regenerated with an added f projector that was set by agreement with VASP.", "The gap in r²SCAN+rVV10 is usually too narrow, but the 4f levels that are left out, above all Pr's and Tb's, can really lie inside a wide gap, and make the real one narrower still."], "structure": {"cell": {"a": 7.062, "b": 12.202, "c": 6.776, "beta": 110.25}, "sites": [["Dy", "4g", 0, 0.1664, 0], ["Br", "4i", 0.2305, 0, 0.2536], ["Br", "8j", 0.2437, 0.1741, 0.7525]], "relaxed_in": "r²SCAN+rVV10", "starting_structure": "a calculated one from the Alexandria database"}, "values": {"electron_mass_mₑ": 1.0, "electron_masses_by_direction_mₑ": {"along b": 0.75, "at 8° from [101]": 0.93, "at 11° from [10−1]": 1.8}, "electron_mass_within_layers_mₑ": 0.93, "electron_density_of_states_mass_mₑ": 1.3, "effective_density_of_conduction_states_at_300_K_per_cm3": 3.6e+19, "conduction_bottom_at": "zone-boundary point k = (0, 1, 0)", "distance_to_the_next_conduction_band_eV": 0.2, "hole_mass_mₑ": 1.7, "hole_masses_by_direction_mₑ": {"at 2° from the normal to the ab plane": 0.75, "at 2° from a": 3.3, "along b": 6.2}, "hole_mass_within_layers_mₑ": 4.2, "hole_density_of_states_mass_mₑ": 2.8, "effective_density_of_valence_states_at_300_K_per_cm3": 1.2e+20, "valence_top_at": "Γ", "distance_to_the_next_valence_band_eV": 0.13}, "ground_state": {"method": "r²SCAN+rVV10", "program": "our DFT code", "energy_above_hull_meV_per_atom": 0, "magnetic_order_without_4f_moments": "none"}, "run_times": {"this_property": ["Our DFT code, r²SCAN+rVV10 single point with band energies, 5 runs (8 atoms, 36 k-points): from 6 s (bands at 65 k-points) to 17 s (bands at 289 k-points) on 16 vCPUs (Intel Xeon), summing to 62 s.", "BoltzTraP2, band interpolation and Boltzmann transport (8 atoms, 8 bands, 575 irreducible k-points): 9 s on 4 vCPUs (AMD EPYC).", "Together these used 17 vCPU-minutes."]}}